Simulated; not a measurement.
{"formula": "Au2SeS", "space_group": "Cm", "property": "dielectric response", "method": {"name": "r²SCAN perturbation theory for the field, and r²SCAN+rVV10 finite displacements for the vibrations, at 0 K", "program": "dft", "known_error": "In our tests against measurements, in r²SCAN, electronic permittivities over 5, in transition metals' compounds, were typically 16% too high (12 crystals), and static ones under 20 in those compounds were 13% off (10, mostly measured at room temperature)."}, "notes": ["The indices and the reflectance, at normal incidence, hold well below the gap and above the vibrations, and the polarisability is by Clausius and Mossotti's relation. A single permittivity is a mean over directions, and the single index and the reflectance follow from the mean electronic permittivity. The principal indices are listed lowest first, and the birefringence is their spread.", "Tensors have x along a and y in the plane of a and b, and a Born tensor is that of the atom at its site's listed position, with a row for each direction of the field. An element's sites are numbered in the structure's order.", "The listed frequencies are harmonic, at Γ and transverse, with each degenerate set given once. Stability away from Γ wasn't calculated.", "The static permittivity is for a cell that keeps its shape, so it leaves out any part from a piezoelectric strain.", "The values leave out spin–orbit coupling."], "caution": "Some of these results are doubtful; see the notes after them.", "structure": {"cell": {"a": 8.284, "b": 3.59, "c": 6.262, "beta": 104.91}, "sites": [["Au", "2a", 0, 0, 0], ["Au", "2a", 0.4996, 0, 0.4857], ["Se", "2a", 0.1581, 0, 0.7236], ["S", "2a", 0.8529, 0, 0.2667]], "relaxed_in": "r²SCAN+rVV10", "starting_structure": "a calculated one from the Open Quantum Materials Database"}, "values": {"static_permittivity": 13.3, "electronic_permittivity": 12.6, "ionic_permittivity": 0.73, "refractive_index": 3.55, "principal_refractive_indices": [2.712, 3.727, 4.073], "birefringence": 1.361, "reflectance_below_the_gap": 0.314, "electronic_polarisability_Å3_per_formula_unit": 17.1, "static_permittivity_tensor": [[8.08, 0, 1.92], [0, 18.5, 0], [1.92, 0, 13.5]], "electronic_permittivity_tensor": [[7.97, 0, 1.9], [0, 16.6, 0], [1.9, 0, 13.3]], "born_charges_e": [{"site": "Au1", "mean": 0.14, "tensor": [[0.04, 0, -0.35], [0, -0.03, 0], [-0.44, 0, 0.41]]}, {"site": "Au2", "mean": 1.52, "tensor": [[0.15, 0, 0.07], [0, 3.72, 0], [0.5, 0, 0.68]]}, {"site": "Se", "mean": -0.45, "tensor": [[0.16, 0, 0.2], [0, -1.31, 0], [0.1, 0, -0.2]]}, {"site": "S", "mean": -1.21, "tensor": [[-0.35, 0, 0.08], [0, -2.38, 0], [-0.16, 0, -0.9]]}], "infrared_active_frequencies_cm-1": [58, 71, 113, 196, 197, 226, 295, 296, 336], "permittivity_that_each_adds": [0.02, 0.04, 0.0, 0.0, 0.04, 0.01, 0.54, 0.02, 0.04], "other_optical_frequencies_cm-1": [], "highest_polar_longitudinal_frequency_cm-1": 338}, "ground_state": {"method": "r²SCAN+rVV10", "program": "dft", "energy_above_hull_meV_per_atom": 4, "magnetic_order": "none"}, "notes_on_the_results": {"notes": ["Light that passes straight through the layers has indices of 3.321 and 4.073, which differ by 0.752. The least direct gap is only 1.12 eV in r²SCAN+rVV10, whose gaps are usually too narrow, so the electronic permittivity and the figures that grow with it may be too large. In our tests r²SCAN's ε∞ was 7% above measurement in GaAs, but 29% in Cu₂O, whose band edge has d states.", "For a field straight across the layers the static permittivity is 9.39. Of the 0.73 that the ions add to the mean permittivity, 0.54 comes from the vibration at 295 cm⁻¹ (kinetic energy 81% S and 17% Au). The polar vibrations' mean frequency, weighted by what each adds and taken over inverse squares, is 202 cm⁻¹. That leaves out those under 71 cm⁻¹, which together add only 0.02.", "The lowest optical vibration's kinetic energy is 90% Au, and the highest one's 90% S.", "With so narrow a gap the electronic permittivity can be far off.", "The remaining notes are on the crystal's structure and ground state.", "In r²SCAN+rVV10, a gap as narrow as this crystal's is often half the real one, or less."]}, "run_times": {"this_property": ["r²SCAN+rVV10 finite-difference Γ-point phonons with their ground state (4 atoms, 240 k-points): 36 s on 16 vCPUs (AMD EPYC).", "r²SCAN DFPT permittivity and Born charges with their ground state (4 atoms, 240 k-points, further k-points of its own for the field's response): 25 s on 16 vCPUs (AMD EPYC).", "Together these used 16 vCPU-minutes."]}}